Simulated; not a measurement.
{"formula": "PbCl2", "space_group": "Cmce", "property": "relaxed structure and ground state", "method": {"name": "BLYP", "program": "dft", "in_general": "The crystal is relaxed with density functional theory in a plane-wave PAW code, using BLYP, a GGA functional, with spin. DFT starts from a learned potential's guess (PET-MAD or PET-OMat) where that lies near the starting structure, and from the starting structure too where the guess goes far. A few collinear magnetic orders are tried wherever a moment survives, and the relaxation keeps the starting symmetry unless such an order lowers it. All this is at 0 K, for perfectly ordered crystals, without zero-point energy, spin–orbit coupling, a Hubbard U or long-range dispersion forces.", "caveats": ["Spin–orbit coupling, which is left out, may narrow this gap. In our tests on 186 insulators with lead, pooled over methods from PBE and r²SCAN to hybrids and G₀W₀, it took 0.3 eV off the gap in the median, and up to 1.4."]}, "structure": {"cell": {"a": 4.489, "b": 7.773, "c": 18.537}, "sites": [["Pb", "4a", 0, 0, 0], ["Cl", "8f", 0, 0.1667, 0.4195]], "relaxed_in": "BLYP", "starting_structure": "a measured one from the Crystallography Open Database", "before_relaxation": {"space_group": "Pnma", "cell": {"a": 7.608, "b": 4.525, "c": 9.03}, "sites": [["Pb", "4c", 0.2383, 0.25, 0.0956], ["Cl", "4c", 0.0232, 0.25, 0.837], ["Cl", "4c", 0.139, 0.25, 0.4258]]}}, "values": {"volume_Å3_per_atom": 53.91, "density_g_per_cm3": 2.86, "formation_energy_eV_per_atom": -1.258, "band_gap_eV": 3.04, "least_direct_gap_eV": 3.58, "magnetic_order": "none"}, "measured": ["The calculation began from the structure of COD 9009195 (Wyckoff, Crystal Structures, volume 1, 1963)."], "notes_on_the_results": {"notes": ["Relaxed PbCl₂: space group Cmce, 6 atoms in the primitive cell, 53.91 Å³ per atom, 2.86 g/cm³", "The crystal began in space group Pnma with 12 atoms in the primitive cell, and ended within 0.03 Å of this higher symmetry.", "Neighbours: Pb has 6 Cl at 2.99 Å [PbCl₆ octahedron, angles 83 to 97°]. Cl has 3 Pb at 2.99 Å.", "The strongest bonds, judged by their lengths, form layers, and the shortest contact between those is Cl–Cl at 6.67 Å.", "DFT ends in this structure from a learned potential's guess, which lay near the starting structure.", "Formation energy: −1.258 eV per atom, from fcc Pb (space group Fm-3m) and Cl₂ molecules.", "Magnetism: no moments survive from a start with parallel spins.", "Band gap (BLYP): 3.04 eV, indirect, from a point near k = (0.66, 0, 0) to Γ. The least direct gap is 3.58 eV, at Γ. Spin–orbit coupling, which is left out, may narrow this gap. In our tests on 186 insulators with lead, pooled over methods from PBE and r²SCAN to hybrids and G₀W₀, it took 0.3 eV off the gap in the median, and up to 1.4. Here k is in the reciprocal axes of the conventional cell."]}, "run_times": {"this_calculation": ["BLYP single point, 3 runs: from 4 s (6 atoms, 120 k-points) to 10 s (12 atoms, 45 k-points, spin-polarised) on 4 vCPUs (AMD EPYC), summing to 20 s.", "BLYP relaxation, unconverged (12 atoms, 45 k-points, 30 steps): 1.8 min on 4 vCPUs (AMD EPYC).", "BLYP relaxation, 5 runs: from 4 s (6 atoms, 32 k-points, 2 steps) to 56 s (12 atoms, 24 k-points, 13 steps) on 4 vCPUs (AMD EPYC), summing to 1.8 min.", "BLYP relaxation (12 atoms, 56 k-points, 2 steps): 9 s on 16 vCPUs (AMD EPYC).", "BLYP single point with band energies, 3 runs (6 atoms, 32 k-points): from 3 s (bands at 10 k-points) to 6 s (bands at 56 k-points) on 4 vCPUs (AMD EPYC), summing to 12 s.", "Together these used 19 vCPU-minutes."]}}